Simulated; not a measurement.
{"formula": "CaGeTe2", "space_group": "Pm", "property": "Bader charges", "method": {"name": "r²SCAN+rVV10, with Bader's analysis of the density", "program": "our DFT code", "known_error": "In our tests on over 100 crystals, our DFT code's and VASP's mean charges of an element differed by 0.01 e in the median, and by about 0.3 e at most, in perchlorates, where our DFT code's match a calculation with all the electrons."}, "notes": ["Sites are numbered by element in the order of the structure's list, and are given only where an element's atoms differ by 0.05 e or more.", "A Bader charge is not an oxidation state: in a salt it's usually smaller, and in an alloy it also counts how the atoms share the space.", "Our own script averages the atoms' charges, and gives any maximum of the density on a bond between two like atoms of a non-metal or metalloid to those atoms.", "The values leave out spin–orbit coupling.", "The remaining notes are on the crystal's structure and ground state.", "Without spin–orbit coupling, a narrow gap in r²SCAN+rVV10 of a compound of Sb, Te, Hg or Tl can be too wide as well as too narrow."], "values": {"mean_charges_e": {"Ca": 1.46, "Ge": 0.43, "Te": -0.94}, "charges_of_unlike_sites_e": {"Te1": -0.77, "Te2": -1.11}, "mean_basin_volumes_Å3": {"Ca": 14.5, "Ge": 22.9, "Te": 42.3}}, "structure": {"cell": {"a": 4.486, "b": 4.326, "c": 6.294, "beta": 92.11}, "sites": [["Ca", "1a", 0, 0, 0], ["Ge", "1b", 0.4257, 0.5, 0.5452], ["Te", "1a", 0.0147, 0, 0.5034], ["Te", "1b", 0.4964, 0.5, 0.988]], "relaxed_in": "r²SCAN+rVV10", "starting_structure": "a calculated one from the Alexandria database"}, "ground_state": {"method": "r²SCAN+rVV10", "program": "our DFT code", "energy_above_hull_meV_per_atom": 47, "magnetic_order": "none"}, "run_times": {"this_property": ["Our DFT code, r²SCAN+rVV10 single point with Bader charges (4 atoms, 288 k-points): 31 s on 4 vCPUs (AMD EPYC)."]}}